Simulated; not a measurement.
{"formula": "C16H16S2", "space_group": "P2_1/c", "property": "refractive index and optical absorption", "method": {"name": "r²SCAN+rVV10 by independent particles, moved to HSE06's gap, without excitons, local fields, phonons or spin–orbit coupling", "program": "dft", "known_error": "In our tests on three crystals of molecules or rare-gas atoms the refractive index was 6 to 9% too high, partly because their relaxed cells are denser than the measured ones."}, "notes": ["Local fields, which are strong in a molecule or a molecular ion, would lower the index most along its bonds, and can halve the birefringence.", "The onsets rest on HSE06's gap, which is too narrow in such crystals, and leave out excitons, which lower a real edge and so take back much of that error, or reverse it. In our two tests, that gap lay 0.3 and 0.4 eV above the measured edge of absorption.", "Coordinates of k are in the reciprocal axes of the conventional cell.", "The remaining notes are on the crystal's structure and ground state.", "In a crystal of molecules, the gap in r²SCAN+rVV10 was typically 35 to 45% narrower than by G₀W₀ in our tests."], "caution": "Some of these results are doubtful; see the notes after them.", "structure": {"cell": {"a": 4.993, "b": 8.509, "c": 15.73, "beta": 88.92}, "sites": [["C", "4e", 0.029, 0.1081, 0.3183], ["C", "4e", 0.0345, 0.5584, 0.027], ["C", "4e", 0.0459, 0.5896, 0.2655], ["C", "4e", 0.1125, 0.5329, 0.1159], ["C", "4e", 0.2644, 0.0046, 0.7849], ["C", "4e", 0.2788, 0.6505, 0.5559], ["C", "4e", 0.3326, 0.0608, 0.6358], ["C", "4e", 0.4067, 0.0803, 0.72], ["H", "4e", 0.0645, 0.1501, 0.1843], ["H", "4e", 0.1988, 0.1816, 0.3334], ["H", "4e", 0.2194, 0.6495, 0.6229], ["H", "4e", 0.2886, 0.5297, 0.5328], ["H", "4e", 0.3234, 0.0177, 0.8505], ["H", "4e", 0.4502, 0.1161, 0.5853], ["H", "4e", 0.4741, 0.7064, 0.547], ["H", "4e", 0.4216, 0.6532, 0.7659], ["S", "4e", 0.0289, 0.7439, 0.4914]], "relaxed_in": "r²SCAN+rVV10", "starting_structure": "a measured one from the Crystallography Open Database"}, "values": {"refractive_index_at_long_wavelengths": 1.85, "electronic_permittivity": 3.41, "refractive_index_at_589_nm": 1.91, "refractive_index_at_589_nm_by_polarisation": {"at 19° from a": 1.77, "along b": 1.92, "at 18° from c": 2.03}, "birefringence_at_long_wavelengths": 0.218, "birefringence_at_589_nm": 0.261, "abbe_number": 16, "onset_of_direct_absorption_at_1_per_μm_eV": 3.35, "onset_above_band_gap_eV": 0.04, "onset_of_direct_absorption_at_10_per_μm_eV": 3.55, "direct_absorption_at_589_nm_per_μm": 0, "efficiency_of_an_ideal_solar_cell_0.5_μm_thick_by_direct_absorption_percent": 1.9}, "ground_state": {"method": "r²SCAN+rVV10", "program": "dft", "energy_above_hull_meV_per_atom": 150, "magnetic_order": "none"}, "notes_on_the_results": {"notes": ["Every transition is moved up by 0.78 eV, which makes the least direct gap 3.35 eV, as in HSE06. The band gap in HSE06 is 3.31 eV, and without phonons nothing is absorbed between the two.", "The transition across r²SCAN+rVV10's least direct gap, at the zone-boundary point k = (0.5, 0, 0), is weak: its Kane energy 2|p|²/m is 0.71 eV, as a mean over polarisations. That is summed over the 2 transitions within about 0.03 eV of the lowest. The first transition at that point whose mean Kane energy is 1 eV or more lies 1.71 eV higher.", "Some polarisation reaches 1 per μm at 3.35 eV, but from 4.07 to 4.29 eV none does, and only at 4.43 eV do they all. The first polarisation lies at 13° from c and the last at 12° from a, 88° apart. In between, the strongest absorption falls back to 0.57 per μm, at 4.08 eV.", "Up to 10 eV, the mean ε₂, smoothed by 0.1 eV, has 5 peaks, of which the lowest in energy and the most prominent are 1.4 at 3.8 eV, 5.1 at 5.3 eV, 5.6 at 5.9 eV and 2.0 at 9.0 eV.", "A weaker band lies below the main absorption, and the onset at 1 per μm may be either's.", "The remaining notes are on the crystal's structure and ground state.", "Its volume ends 6% smaller than in the measured structure from which it began. The calculation leaves out thermal and zero-point expansion."]}, "run_times": {"this_property": ["HSE06 single point with band energies (68 atoms, 20 k-points, bands at 7 k-points): 27 s on 32 vCPUs (Intel Xeon).", "r²SCAN+rVV10 single point with independent-particle optics (68 atoms, 24 k-points, 255 bands, k·p interpolation between the k-points): 34 s on 16 vCPUs (AMD EPYC).", "r²SCAN+rVV10 single point with independent-particle optics (68 atoms, 24 k-points, 1 k-point for the optics, 95 empty bands): 23 s on 16 vCPUs (AMD EPYC).", "Together these used 30 vCPU-minutes."]}}